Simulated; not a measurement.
{"formula": "ZnAl2O4", "space_group": "Fd-3m", "property": "relaxed structure and ground state", "method": {"name": "PBE", "program": "dft", "in_general": "The crystal is relaxed with density functional theory in a plane-wave PAW code, using PBE, a GGA functional, with spin. DFT starts from a learned potential's guess (PET-MAD or PET-OMat) where that lies near the starting structure, and from the starting structure too where the guess goes far. A few collinear magnetic orders are tried wherever a moment survives, and the relaxation keeps the starting symmetry unless such an order lowers it. All this is at 0 K, for perfectly ordered crystals, without zero-point energy, spin–orbit coupling, a Hubbard U or long-range dispersion forces."}, "structure": {"origin_choice": 2, "cell": {"a": 8.172}, "sites": [["Zn", "8a", 0.125, 0.125, 0.125], ["Al", "16d", 0.5, 0.5, 0.5], ["O", "32e", 0.2643, 0.2643, 0.2643]], "relaxed_in": "PBE", "starting_structure": "a measured one from the Crystallography Open Database", "before_relaxation": {"space_group": "Fd-3m", "origin_choice": 2, "cell": {"a": 8.085}, "sites": [["Zn", "8a", 0.125, 0.125, 0.125], ["Al", "16d", 0.5, 0.5, 0.5], ["O", "32e", 0.2644, 0.2644, 0.2644]]}}, "values": {"volume_Å3_per_atom": 9.74, "density_g_per_cm3": 4.46, "formation_energy_eV_per_atom": -2.597, "band_gap_eV": 3.86, "least_direct_gap_eV": 3.86, "magnetic_order": "none"}, "measured": ["Measured at an unlisted temperature: a = 8.085 Å (Popovic et al., American Mineralogist, 2009; COD 9013642). The relaxed volume is 3.3% larger. In the measured cell, the relaxed fractional coordinates put every atom within 0.01 Å of its measured place."], "notes_on_the_results": {"notes": ["Relaxed ZnAl₂O₄: space group Fd-3m, 14 atoms in the primitive cell, 9.74 Å³ per atom, 4.46 g/cm³", "Neighbours: Zn has 4 O at 1.97 Å [ZnO₄ tetrahedron]. Al has 6 O at 1.93 Å [AlO₆ octahedron, angles 83 to 97°]. O has 3 Al at 1.93 Å and 1 Zn at 1.97 Å. The shortest Al–Al distance is 2.89 Å, Zn–Al 3.39 Å and Zn–Zn 3.54 Å.", "Formation energy: −2.597 eV per atom, from hcp Zn (space group P6_3/mmc), fcc Al (space group Fm-3m) and O₂ molecules.", "Magnetism: no moments survive from a start with parallel spins.", "Band gap (PBE): 3.86 eV, direct, at Γ."]}, "run_times": {"this_calculation": ["PBE single point, 2 runs (14 atoms): 3 s (7×7×7 k-mesh) and 9 s (4×4×4 k-mesh, spin-polarised) on 4 vCPUs (Intel Xeon).", "PBE relaxation (14 atoms, 4×4×4 k-mesh, 5 steps): 5 s on 4 vCPUs (Intel Xeon).", "PBE single point with band energies, 3 runs (14 atoms, 4×4×4 k-mesh): from 2 s (bands at 9 k-points) to 3 s (bands at 11 k-points) on 4 vCPUs (Intel Xeon), summing to 8 s.", "Together these used 1.7 vCPU-minutes."]}}